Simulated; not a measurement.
{"formula": "Cs2ReCl6", "space_group": "Fm-3m", "property": "orbital make-up of the electronic states", "method": {"name": "r²SCAN+rVV10, with Löwdin's projections of the states", "program": "our DFT code", "known_error": "In our tests on 61 crystals, our DFT code and VASP agreed within 0.05 eV on a centre and 1 point on a share nine times in ten, but another choice of orbitals often changes a share by 10 to 60% of itself, and typically moves a centre by 0.1 eV, or by 0.3 for an early metal's d and 0.7 for a metal's p."}, "notes": ["Our DFT code projects the states on free atoms' orbitals, made orthogonal by Löwdin's method, and our own script averages over energy, so counts and shares are approximate.", "A shell's centre is the mean energy of the middle 80% of its filled states, over all its element's atoms, and its marks are the means around their 10% and 90% points. Its count includes its share of the bonds, so a formally empty shell has one too.", "Energies are from the valence-band top, and states are counted down to −12 eV, or −17 for Cs 5p and Cl 3p. A shell may have gaps between its marks, so its centre is a mean and needn't be a level. Weight in a distant band can pull a mark far out, and the centre too.", "The shares of the highest filled and the lowest empty state are means over any states that are degenerate with them. Those within 0.3 eV can differ, since a flatter band nearby can outweigh that state.", "The rest of the states lies in shells that aren't named, such as most elements' outer s, or in no orbital, as between the atoms. Most metals' empty p shells aren't projected on, so their neighbours' counts and shares take in part of that weight.", "The empty d shell of Cs isn't projected on, so the other atoms' shares take in part of that weight.", "These states are calculated without spin–orbit coupling, which would split Cs 5p and Re 5d.", "The remaining notes are on the crystal's structure and ground state.", "Without a U, the gap in r²SCAN+rVV10 of a compound with moments on an open d shell can be several times too narrow.", "The magnetic orders were compared without spin–orbit coupling, which is strong on Re, and can change which is lowest.", "r²SCAN+rVV10 can choose the wrong magnetic order, or give one to a crystal that really has none."], "values": {"filled_shells": {"Cs 5p": {"electrons_per_atom": 6.0, "centre_eV": -6.96, "lower_mark_eV": -7.1, "upper_mark_eV": -6.3}, "Re 5d": {"electrons_per_atom": 4.9, "centre_eV": -3.0, "lower_mark_eV": -4.7, "upper_mark_eV": -0.2}, "Cl 3p": {"electrons_per_atom": 5.5, "centre_eV": -2.72, "lower_mark_eV": -4.7, "upper_mark_eV": -1.4}}, "shares_within_0.3_eV_of_the_valence_band_top_percent": {"Re 5d": 56, "Cl 3p": 42, "the rest": 3}, "shares_within_0.3_eV_of_the_conduction_band_bottom_percent": {"Re 5d": 76, "Cl 3p": 20, "the rest": 4}, "shares_of_the_highest_filled_state_percent": {"Re 5d": 54, "Cl 3p": 45, "the rest": 1}, "shares_of_the_lowest_empty_state_percent": {"Re 5d": 77, "Cl 3p": 17, "the rest": 7}}, "structure": {"cell": {"a": 10.168}, "sites": [["Cs", "8c", 0.25, 0.25, 0.25], ["Re", "4a", 0, 0, 0], ["Cl", "24e", 0.233, 0, 0]], "relaxed_in": "r²SCAN+rVV10", "starting_structure": "a measured one from the Crystallography Open Database"}, "ground_state": {"method": "r²SCAN+rVV10", "program": "our DFT code", "energy_above_hull_meV_per_atom": 0, "magnetic_order": "antiferromagnetic"}, "notes_on_the_results": {"notes": ["The highest energy at which Cs 5p holds most of the states is −6.79 eV, and the next band begins 1.25 eV above that."]}, "run_times": {"this_property": ["Our DFT code, r²SCAN+rVV10 single point with density of states (18 atoms, 48 k-points, 384-point k-mesh for the density of states, spin-polarised): 49 s on 16 vCPUs (AMD EPYC)."]}}